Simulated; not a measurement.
{"formula": "Nb7S8", "space_group": "P3m1", "property": "Bader charges", "method": {"name": "r²SCAN, with Bader's analysis of the density", "program": "our DFT code", "known_error": "In our tests on over 100 crystals, our DFT code's and VASP's mean charges of an element differed by 0.01 e in the median, and by about 0.3 e at most, in perchlorates, where our DFT code's match a calculation with all the electrons."}, "notes": ["Sites are numbered by element in the order of the structure's list, and are given only where an element's atoms differ by 0.05 e or more.", "A Bader charge is not an oxidation state: in a salt it's usually smaller, and in an alloy it also counts how the atoms share the space.", "Our own script averages the atoms' charges, and gives any maximum of the density on a bond between two like atoms of a non-metal or metalloid to those atoms.", "Electrons between the atoms, as in an electride, count as an atom's unless the density has a maximum there."], "caution": "The crystal's structure or ground state is in some doubt; see the notes after the results.", "values": {"mean_charges_e": {"Nb": 1.35, "S": -1.18}, "charges_of_unlike_sites_e": {"Nb1": 1.46, "Nb2": 1.35, "Nb3": 1.32}, "mean_basin_volumes_Å3": {"Nb": 13.6, "S": 19.8}}, "structure": {"cell": {"a": 6.782, "c": 6.372}, "sites": [["Nb", "1a", 0, 0, 0], ["Nb", "3d", 0.473, 0.527, 0.4922], ["Nb", "3d", 0.526, 0.474, 0.9913], ["S", "1b", "1/3", "2/3", 0.2005], ["S", "1c", "2/3", "1/3", 0.6973], ["S", "3d", 0.1636, 0.8364, 0.7522], ["S", "3d", 0.8376, 0.1624, 0.259]], "relaxed_in": "r²SCAN", "starting_structure": "a calculated one from the Materials Project"}, "ground_state": {"method": "r²SCAN", "program": "our DFT code", "energy_above_hull_meV_per_atom": 54, "magnetic_order": "none", "kind_of_order_is_decided_in_this_method": false}, "notes_on_the_results": {"notes": ["The remaining notes are on the crystal's structure and ground state.", "The magnetic order is undecided, since the lowest states are too close to rank with confidence."]}, "run_times": {"this_property": ["Our DFT code, r²SCAN single point with Bader charges (15 atoms, 486 k-points): 15 s on 16 vCPUs (AMD EPYC)."]}}